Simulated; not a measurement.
{"formula": "WMoTe2Se2", "space_group": "P-6m2", "property": "point defect", "of": {"defect": "W vacancy"}, "method": {"name": "DD-RSH-CAM supercell at one k-point, with the atoms held where r²SCAN+rVV10 left them after a search in PBEsol, and corrected for its size", "program": "VASP 6.6.1, with our DFT code for the band gap and the permittivities, and pydefect 0.10.1 for the correction"}, "notes": ["Charges from +2 to −4 were calculated, in a supercell of 54 atoms whose images lie 10.2 Å apart. There, at one mean-value k-point, away from Γ, VASP relaxed 40 defect structures with PBEsol, and then, with r²SCAN+rVV10, the best at each charge that the defect held. A relaxation stops, often at its first step in the second functional, once it is predicted to gain under 4 meV more in the first or 8 meV in the second, and that gain is counted. One that runs out of steps may have up to 50 meV left. The size correction (after Kumagai and Oba) uses a static permittivity of 7.5 to 18.2 by axis.", "Each charge's spin was chosen at a k-point that splits degenerate levels, and in PBEsol unless another came close there, so a higher one may be the true one.", "The remaining notes are on the crystal's structure and ground state.", "Without spin–orbit coupling, a narrow gap in r²SCAN+rVV10 of a compound of Sb, Te, Hg or Tl can be too wide as well as too narrow.", "With spin–orbit coupling a gap in r²SCAN+rVV10 is usually too narrow, so it needn't be nearer the real one than the gap without."], "caution": "Some of these results are doubtful; see the notes after them.", "structure": {"cell": {"a": 3.412, "c": 13.708}, "sites": [["W", "1a", 0, 0, 0], ["Mo", "1d", "1/3", "2/3", 0.5], ["Te", "2g", 0, 0, 0.3655], ["Se", "2h", "1/3", "2/3", 0.1187]], "relaxed_in": "r²SCAN+rVV10", "starting_structure": "a calculated one from the Alexandria database"}, "values": {"host_band_gap_eV": 1.04, "stable_charges": [0, -1, -2], "further_charges_may_be_stable": true, "transition_levels": [{"charges": "0/-1", "above_valence_band_eV": null, "below_conduction_band_eV": null}, {"charges": "-1/-2", "above_valence_band_eV": 0.74, "below_conduction_band_eV": 0.3}]}, "ground_state": {"method": "r²SCAN+rVV10", "program": "our DFT code", "energy_above_hull_meV_per_atom": 35, "magnetic_order": "none"}, "notes_on_the_results": {"notes": ["VASP then ran DD-RSH-CAM on five of the defect's structures and on the perfect cell, with the atoms held. Those are the states that were stable in r²SCAN or might become so, and the hybrid hasn't tested any other charge. The valence-band top is the perfect cell's highest level, moved by r²SCAN's step from its k-point to the true top, and the gap of 1.0 eV is DD-RSH-CAM's by our DFT code. These values leave out spin–orbit coupling, which narrows the ground state's gap by 0.13 eV. DD-RSH-CAM's share of exact exchange falls from 100% at short range to 7% at long range, which is the inverse of the crystal's electronic permittivity, and is half way between at 0.4 Å. Where a band edge is made of d levels whose shell isn't full, DD-RSH-CAM's gap can be far too wide: by 1 to 3 eV in the monoxides from MnO to NiO (Liu et al., 2020, J. Phys.: Condens. Matter 32, 015502). In our tests it is 0.7 eV too wide in TiO₂, whose shell is empty, and in LiCoO₂, whose cobalt has no moment, it is 6.5 eV where HSE06 gives 4.2.", "As the Fermi level rises through the gap, the defect's charge goes from 0 to −1, then −2. (0/−1) isn't settled: at a charge of 0, a further hole may well be held like the one before it, but this method can't show by how much. (−1/−2) lies 0.74 eV above the valence-band top and 0.30 eV below the conduction-band bottom. It isn't known whether the defect can turn positive.", "Counting from the valence-band top, the study from r²SCAN+rVV10's energies, in HSE06's gap of 1.1 eV, has (0/−1) not settled; (−1/−2) at 0.35 eV. That puts (−1/−2) 0.70 eV below HSE06's conduction-band bottom.", "At a charge of −2, with two unpaired electrons and 74% of the atoms' spin on five W, its 6 nearest Se (at first 2.56 Å away) move about 0.05 Å outwards. At a charge of −1, with three unpaired electrons and 70% of the atoms' spin on four W and two Se, its 6 nearest Se (at first 2.56 Å away) move about 0.05 Å outwards.", "At a charge of −2 or above, the vacancy's holes can bond the anions around it in many ways. So further starting structures brought those anions together, or moved one towards the empty site. The most promising new structures, if any, were also relaxed in r²SCAN+rVV10, and count where it finds them clearly lower. A still lower one isn't ruled out. That near the conduction-band bottom, and at so high a charge, (−1/−2) may not lie in the gap at all, given the error of the correction for the cell's size.", "These further numbers aren't settled. Another state at a charge of 0 isn't counted, since a carrier has a wide orbital, which in so small a cell gains too much by exchange with itself. If it is counted, then by DD-RSH-CAM's own states, at 0, −1, −2 and −3, (0/−1) lies 0.06 eV above the valence-band top. The energy of so spread a hole depends on the cell. At its one k-point, the perfect crystal's highest filled level lies 0.12 eV below the valence-band top, and the hole gains up to 0.13 eV by exchange with itself.", "In r²SCAN another spin lay about as low at a charge of −1 and −2. The hybrid wasn't run with that spin, so such a charge may be more stable than it seems here."], "on_the_method": {"known_error": "This sort of defect wasn't checked systematically, but donors' levels deeper than 0.1 eV were 0.4 eV from measured ones on average, and anion vacancies' 0.2 eV."}}, "run_times": {"this_property": ["Our DFT code, r²SCAN DFPT permittivity and Born charges with their ground state (6 atoms, 363 k-points, further k-points of its own for the field's response): 20 s on 16 vCPUs (AMD EPYC).", "Our DFT code, RPA@r²SCAN dielectric matrix at one q-point with its ground state (6 atoms, 9 k-points, 1,240 empty bands, 150 eV screening cutoff): 28 s on 16 vCPUs (AMD EPYC).", "Our DFT code, DD-RSH-CAM single point, 2 runs (6 atoms, 128 k-points): 30 to 31 s each on 16 vCPUs (AMD EPYC).", "Our DFT code, DD-RSH-CAM's screened stand-in single point with band energies (6 atoms, 128 k-points, bands at 3 k-points): 47 s on 16 vCPUs (AMD EPYC).", "Our DFT code, r²SCAN single point, 2 runs (6 atoms): 8 s (98 k-points) and 11 s (363 k-points) on 4 vCPUs (AMD EPYC).", "Our DFT code, r²SCAN single point with band energies, 2 runs (6 atoms, 243 k-points): 10 s (bands at 18 k-points) and 21 s (bands at 98 k-points) on 4 vCPUs (AMD EPYC).", "Our DFT code, HSE06 single point with band energies (6 atoms, 128 k-points, bands at 3 k-points): 1.7 min on 16 vCPUs (Intel Xeon).", "Our DFT code, HSE06 single point (6 atoms, 128 k-points): 29 s on 16 vCPUs (AMD EPYC).", "Our DFT code, r²SCAN single point with band energies (6 atoms, 243 k-points, bands at 4 k-points): 10 s on 4 vCPUs (Intel Xeon).", "Our DFT code, r²SCAN DFPT Γ-point phonons, permittivity and Born charges with their ground state (6 atoms, 363 k-points, further k-points of its own for the field's response): 38 s on 16 vCPUs (AMD EPYC).", "pydefect, finite-size charge corrections, 40 runs: 2 to 4 s each on 4 vCPUs (AMD EPYC), summing to 85 s.", "Its runs, timed or not, include those on the perfect crystal, and the semilocal search for the defect's structures."]}}